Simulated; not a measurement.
{"formula": "Al2CO", "space_group": "I-42d", "property": "refractive index and optical absorption", "method": {"name": "r²SCAN by independent particles, moved to HSE06's gap, without excitons, local fields, phonons or spin–orbit coupling", "program": "dft", "known_error": "In our tests on 54 crystals with direct gaps over 1.2 eV, it missed the refractive index measured below the gap by 3% on average, while Abbe numbers were about a quarter too high, and absorption near the edge was often only half the measured."}, "notes": ["The onsets share the error of HSE06's gap. In our tests on 150 semiconductors to which it gave 1 to 4 eV, HSE06 missed the measured gap by 0.3 eV on average, and was up to about 1 eV too narrow in ionic ones.", "Coordinates of k are in the reciprocal axes of the conventional cell.", "The remaining notes are on the crystal's structure and ground state.", "The gap in r²SCAN is typically 20 to 30% too narrow, by our tests."], "structure": {"cell": {"a": 4.413, "c": 9.179}, "sites": [["Al", "8d", 0.2392, 0.25, 0.125], ["C", "4a", 0, 0, 0], ["O", "4b", 0, 0, 0.5]], "relaxed_in": "r²SCAN", "starting_structure": "a calculated one from the Alexandria database"}, "values": {"refractive_index_at_long_wavelengths": 2.21, "electronic_permittivity": 4.89, "refractive_index_at_589_nm": 2.3, "refractive_index_at_589_nm_by_polarisation": {"across c": 2.31, "along c": 2.27}, "birefringence_at_long_wavelengths": 0.033, "birefringence_at_589_nm": 0.044, "abbe_number": 19, "onset_of_direct_absorption_at_1_per_μm_eV": 3.34, "onset_above_band_gap_eV": 0.5, "onset_of_direct_absorption_at_10_per_μm_eV": 4.33, "direct_absorption_at_589_nm_per_μm": 0, "efficiency_of_an_ideal_solar_cell_0.5_μm_thick_by_direct_absorption_percent": 1.6}, "measured": ["Measured on Al2OC (hexagonal, P63mc): refractive index 2.11 (at 589 nm, in the basal plane).", "Measured on Al2OC (hexagonal, P63mc): refractive index 2.16 (at 589 nm, along c)."], "ground_state": {"method": "r²SCAN", "program": "dft", "energy_above_hull_meV_per_atom": 102, "magnetic_order": "none"}, "notes_on_the_results": {"notes": ["Every transition is moved up by 0.51 eV, which makes the least direct gap 3.28 eV, as in HSE06. The band gap in HSE06 is 2.84 eV, and without phonons nothing is absorbed between the two.", "The transition across r²SCAN's least direct gap, at a point near k = (0, 0, 0.89), is allowed: its Kane energy 2|p|²/m is 1.09 eV, as a mean over polarisations (1.6 across c and 0.00 along c). That is summed over the 2 transitions within about 0.03 eV of the lowest.", "Some polarisation reaches 1 per μm at 3.31 eV, and at 3.75 eV all of them do, a spread of 0.45 eV. By axis, it is first reached at 3.31 eV across c and 3.75 eV along c.", "Up to 10 eV, the mean ε₂, smoothed by 0.1 eV, has peaks of 6.7 at 6.1 eV, 6.6 at 7.3 eV and 5.8 at 9.7 eV.", "Sunlight (AM1.5G) offers 2.8 mA/cm² above the band gap of 2.84 eV, of which a film 500 nm thick on a mirror, with no reflection at its front, absorbs 0.7 by direct transitions. With only the radiative loss of a perfect absorber with that gap, a film's efficiency would be 1.6%. With so indirect a gap a real film also absorbs with a phonon's help, as silicon does, and could be far more efficient.", "The remaining notes are on the crystal's structure and ground state.", "Another structure of this formula, one from the Materials Project in space group Pna2_1, lies 20 meV per atom below the crystal."]}, "run_times": {"this_property": ["HSE06 single point with band energies (8 atoms, 5×5×5 k-mesh, bands at 6 k-points): 10 s on 16 vCPUs (AMD EPYC).", "r²SCAN single point with independent-particle optics (8 atoms, 200 k-points, 100-point k-mesh for the optics, 38 bands, k·p interpolation between the k-points): 16 s on 4 vCPUs (AMD EPYC).", "r²SCAN single point with independent-particle optics (8 atoms, 200 k-points, 1 k-point for the optics, 13 empty bands): 7 s on 4 vCPUs (AMD EPYC).", "Together these used 4.2 vCPU-minutes."]}}